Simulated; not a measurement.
{"formula": "Y2CoGe2", "space_group": "C2/m", "property": "Bader charges", "method": {"name": "r²SCAN, with Bader's analysis of the density", "program": "our DFT code", "known_error": "In our tests on over 100 crystals, our DFT code's and VASP's mean charges of an element differed by 0.01 e in the median, and by about 0.3 e at most, in perchlorates, where our DFT code's match a calculation with all the electrons."}, "notes": ["Sites are numbered by element in the order of the structure's list, and are given only where an element's atoms differ by 0.05 e or more.", "A Bader charge is not an oxidation state: in a salt it's usually smaller, and in an alloy it also counts how the atoms share the space.", "Our own script averages the atoms' charges, and gives any maximum of the density on a bond between two like atoms of a non-metal or metalloid to those atoms.", "Electrons between the atoms, as in an electride, count as an atom's unless the density has a maximum there.", "The remaining notes are on the crystal's structure and ground state.", "r²SCAN puts the magnetic metals Cr, Fe and Co too low in energy beside many of their compounds, so one that has been made can seem unstable, most of all where that element is among its competing phases.", "r²SCAN can give a metal moments that are too large, or that the real one lacks, and can choose the wrong order."], "values": {"mean_charges_e": {"Y": 1.57, "Co": -0.51, "Ge": -1.32}, "charges_of_unlike_sites_e": {"Y1": 1.6, "Y2": 1.54, "Ge1": -0.97, "Ge2": -1.67}, "mean_basin_volumes_Å3": {"Y": 16.4, "Co": 16.5, "Ge": 24.9}}, "structure": {"cell": {"a": 10.502, "b": 4.217, "c": 10.232, "beta": 118.97}, "sites": [["Y", "4i", 0.0044, 0, 0.3311], ["Y", "4i", 0.1856, 0, 0.1035], ["Co", "4i", 0.2738, 0, 0.6287], ["Ge", "4i", 0.3468, 0, 0.431], ["Ge", "4i", 0.4908, 0, 0.1277]], "relaxed_in": "r²SCAN", "starting_structure": "a calculated one, made by putting other elements into a structure from the Materials Project or the Crystallography Open Database and relaxing it with the learned potential PET-OMat"}, "ground_state": {"method": "r²SCAN", "program": "our DFT code", "energy_above_hull_meV_per_atom": 16, "magnetic_order": "ferromagnetic"}, "run_times": {"this_property": ["Our DFT code, r²SCAN single point with Bader charges (10 atoms, 800 k-points, spin-polarised): 1.7 min on 16 vCPUs (AMD EPYC)."]}}